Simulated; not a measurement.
{"formula": "Sr2SeS", "space_group": "R3m", "property": "effective masses", "method": {"name": "r²SCAN+rVV10 without spin–orbit coupling or phonons, as the bare bands' conductivity masses, averaged over each edge's carriers at 300 K", "program": "The DFT code and BoltzTraP2 26.3.1", "known_error": "In our tests against HSE06 with spin–orbit coupling, r²SCAN's mean masses were 8% off for the electrons of 12 semiconductors and 13% off for the holes of nine, which were mostly too light."}, "notes": ["A carrier's mass is the harmonic mean over directions.", "The distance to the next band is the least at one k-point, among the states within 0.1 eV of the edge.", "Spin–orbit coupling splits a degenerate valence top, and can make the holes' density-of-states mass lighter.", "Coordinates of k are in the reciprocal axes of the conventional cell.", "The remaining notes are on the crystal's structure and ground state.", "The gap in r²SCAN+rVV10 is typically 20 to 30% too narrow, by our tests."], "caution": "The crystal's structure or ground state is in some doubt; see the notes after the results.", "structure": {"cell": {"a": 4.248, "c": 22.243}, "sites": [["Sr", "3a", 0, 0, 0], ["Sr", "3a", 0, 0, 0.1742], ["Se", "3a", 0, 0, 0.4191], ["S", "3a", 0, 0, 0.5884]], "relaxed_in": "r²SCAN+rVV10", "starting_structure": "a calculated one from the Alexandria database"}, "values": {"electron_mass_mₑ": 0.58, "electron_masses_by_direction_mₑ": {"in the ab plane": 0.51, "along c": 0.81}, "electron_density_of_states_mass_mₑ": 1.3, "effective_density_of_conduction_states_at_300_K_per_cm3": 3.9e+19, "conduction_bottom_at": "zone-boundary point k = (0, 0.5, 1)", "distance_to_the_next_conduction_band_eV": 1.81, "hole_mass_mₑ": 1.3, "hole_masses_by_direction_mₑ": {"in the ab plane": 1.2, "along c": 1.6}, "hole_density_of_states_mass_mₑ": 2.6, "effective_density_of_valence_states_at_300_K_per_cm3": 1e+20, "valence_top_at": "zone-boundary point k = (0, 0, 1.5)", "distance_to_the_next_valence_band_eV": 0.0}, "ground_state": {"method": "r²SCAN+rVV10", "program": "dft", "energy_above_hull_meV_per_atom": 101, "magnetic_order": "none"}, "notes_on_the_results": {"notes": ["Two bands meet at the valence top, to within 5 meV.", "The remaining notes are on the crystal's structure and ground state.", "Another structure of this formula, one from the Materials Project in space group R-3m, lies 95 meV per atom below the crystal."]}, "run_times": {"this_property": ["r²SCAN+rVV10 single point with band energies, 6 runs (4 atoms, 81 k-points): from 13 s (bands at 58 k-points) to 58 s (bands at 320 k-points) on 4 vCPUs (Intel Xeon), summing to 3.1 min.", "BoltzTraP2, band interpolation and Boltzmann transport (4 atoms, 4 bands, 681 irreducible k-points): 38 s on 4 vCPUs (AMD EPYC).", "Together these used 15 vCPU-minutes."]}}